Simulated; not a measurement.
{"formula": "LiAc4Ti3O12", "space_group": "P-1", "property": "magnetic ground state among collinear orders", "method": {"name": "r²SCAN+U (U = 1.4 eV on Ti)", "program": "dft", "known_error": "On oxides and halides with a U in our tests, it told rightly whether a magnet has a net moment or is an antiferromagnet in 158 of 184, missed measured ordered moments by 0.3 μB on average, and gave an order to 10 of 11 that really have none."}, "notes": ["The moments are spins alone, and a site's is that within a sphere whose radius is about 0.4 of its atom's shortest bond.", "A label such as Ti3 counts that element's sites, in the structure's order.", "The values with spin–orbit coupling rest on a further run, with no atom moved and the spins started along c. All the others leave it out.", "A U can give moments to a compound with one d electron that really has none, as it does the metal SrVO₃, and VO₂, whose ions really pair."], "caution": "Some of these results are doubtful; see the notes after them.", "structure": {"cell": {"a": 5.63, "b": 5.691, "c": 7.965, "alpha": 89.87, "beta": 90.7, "gamma": 89.82}, "sites": [["Li", "1a", 0, 0, 0], ["Ac", "2i", 0.0098, 0.4988, 0.2391], ["Ac", "2i", 0.4876, 0.9963, 0.7616], ["Ti", "1b", 0, 0, 0.5], ["Ti", "1e", 0.5, 0.5, 0], ["Ti", "1h", 0.5, 0.5, 0.5], ["O", "2i", 0.0068, 0.0601, 0.7369], ["O", "2i", 0.2287, 0.7328, 0.5339], ["O", "2i", 0.2552, 0.7353, 0.9736], ["O", "2i", 0.2683, 0.2241, 0.4674], ["O", "2i", 0.2636, 0.2581, 0.027], ["O", "2i", 0.4983, 0.4463, 0.75]], "relaxed_in": "r²SCAN+U (U = 1.4 eV on Ti)", "starting_structure": "a guess, made by putting other elements into another crystal's structure, and relaxing or resizing it with learned potentials"}, "values": {"magnetic_order": "antiferromagnetic", "kind_of_order_is_decided_in_this_method": true, "net_moment_μB_per_formula_unit": 0.0, "site_moments_μB": {"Ti3": [0.62, -0.62]}, "with_spin_orbit": {"sizes_of_spin_moments_μB": {"Ti": {"from": 0.0, "to": 0.62}}}, "without_it_on_the_same_k_points": {"sizes_of_spin_moments_μB": {"Ti": {"from": 0.0, "to": 0.62}}}, "list_of_orders": [{"order": "the ground state's order (spins opposed in all of the Ti3–Ti3 pairs at 5.61 Å, all at 5.68 Å and all at 8.01 Å)", "energy_meV_per_magnetic_atom": -3.9}, {"order": "spins opposed in all of the Ti3–Ti3 pairs at 5.61 Å, all at 5.68 Å and none at 8.01 Å", "energy_meV_per_magnetic_atom": -3.9}, {"order": "spins opposed in none of the Ti3–Ti3 pairs at 5.61 Å, all at 5.68 Å and none at 8.01 Å", "energy_meV_per_magnetic_atom": -1.5}, {"order": "spins opposed in none of the Ti3–Ti3 pairs at 5.61 Å, all at 5.68 Å and all at 8.01 Å", "energy_meV_per_magnetic_atom": -1.4}, {"order": "parallel spins", "energy_meV_per_magnetic_atom": 0}]}, "ground_state": {"method": "r²SCAN+U", "program": "dft", "energy_above_hull_meV_per_atom": 0}, "notes_on_the_results": {"notes": ["By their coarse meshes of k-points, the list's energies can be several meV off.", "Spins are opposed in all of the Ti3–Ti3 pairs at 5.63 Å and in all at 5.69 Å. The spins form alternating (1 1 −1) layers, 3.6 Å apart.", "This is the lowest state found from nine collinear starts. The list's distances and energies, per magnetic atom, are from rougher runs with fewer k-points, on the structure relaxed from parallel spins. With the two compared states relaxed and with the full k-points, this state lies 7.4 meV per magnetic atom below parallel spins. The list leaves out further states, from −1.3 up. The atoms that count as magnetic here are 1/3 of the Ti.", "The electrons with a U may settle in several states, and this is the lowest that a search found in this cell. A run that starts from free atoms' orbitals, with high parallel spins, ends instead in a metal. That lies 3 meV per atom above the lowest state that a search of the orbitals finds, with both on a starting guess that a learned potential had relaxed and DFT hadn't."]}}